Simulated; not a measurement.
{"series": "The ions of Ru(O)Hₙ, in the gas", "what_changes": "the number of H ligands, n", "about": "These values are gathered from the members' own records, and the series may have further members that aren't given here. A pair of members is compared in the methods that have both. The methods disagree on it if two put it in opposite orders, each by more than any stated margin, and it's otherwise too close to tell if one is within that margin. Signs are counted likewise. A percentage is null where the mean size is within the margin. Agreement between methods doesn't show that they're right.", "quantities": [{"quantity": "the vertical ionisation energy, in eV", "methods_and_checks": ["Single points in PySCF, in a triple-zeta basis with diffuse functions (quadruple zeta for CCSD(T)), on ωB97X-D3(BJ) structures, with a shared spin–orbit shift and, unless the value is vertical, zero-point energy. A member may never have been made. The check that follows covers only the members that are marked as within it. On 24 measured vertical ionisation energies of transition metals' compounds (d⁰ and d¹⁰ halides and oxides, metallocenes and two carbonyls), ωB97M-V is off by a mean of 0.22 eV (2.3%), which passes the limit of 5% that was set beforehand, as do its trends."], "members": [{"member": "RuO", "note": "It's within the check.", "ωB97M-V": 8.41, "PBE0-D3(BJ)": 8.65, "r²SCAN-D4": 8.79, "B2GP-PLYP-D3(BJ)": 8.48, "CCSD(T)": 8.56}, {"member": "Ru(O)H", "ωB97M-V": 9.06, "PBE0-D3(BJ)": 9.2, "r²SCAN-D4": 9.24, "B2GP-PLYP-D3(BJ)": 9.14, "CCSD(T)": 8.99}, {"member": "Ru(O)H2", "note": "In the reference determinant of CCSD(T), Ru(O)H2⁺ at the neutral's structure is a mixture of spins (⟨S²⟩ is 0.96, against 0.75 for a pure doublet), which makes CCSD(T) less sure.", "ωB97M-V": 9.31, "PBE0-D3(BJ)": 9.38, "r²SCAN-D4": 9.34, "B2GP-PLYP-D3(BJ)": 8.96, "CCSD(T)": 9.15}], "agreement": {"margin": 0.05, "all methods": {"on_each_member's_sign": {"agree": 3, "disagree": 0}, "on_each_pair's_order": {"agree": 2, "disagree": 1}}, "PBE0-D3(BJ) against ωB97M-V": {"on_each_member's_sign": {"agree": 3, "disagree": 0}, "on_each_pair's_order": {"agree": 3, "disagree": 0}, "mean_difference": 0.15, "mean_absolute_difference_as_percent_of_the_mean_size": 1.7, "mean_absolute_difference_in_changes_between_members_as_percent_of_their_mean_size": 18.9}, "r²SCAN-D4 against ωB97M-V": {"on_each_member's_sign": {"agree": 3, "disagree": 0}, "on_each_pair's_order": {"agree": 3, "disagree": 0}, "mean_difference": 0.197, "mean_absolute_difference_as_percent_of_the_mean_size": 2.2, "mean_absolute_difference_in_changes_between_members_as_percent_of_their_mean_size": 38.9}, "B2GP-PLYP-D3(BJ) against ωB97M-V": {"on_each_member's_sign": {"agree": 3, "disagree": 0}, "on_each_pair's_order": {"agree": 2, "disagree": 1}, "mean_difference": -0.0667, "mean_absolute_difference_as_percent_of_the_mean_size": 1.9, "mean_absolute_difference_in_changes_between_members_as_percent_of_their_mean_size": 47.8}, "CCSD(T) against ωB97M-V": {"on_each_member's_sign": {"agree": 3, "disagree": 0}, "on_each_pair's_order": {"agree": 3, "disagree": 0}, "mean_difference": -0.0267, "mean_absolute_difference_as_percent_of_the_mean_size": 1.4, "mean_absolute_difference_in_changes_between_members_as_percent_of_their_mean_size": 34.4}}}, {"quantity": "the adiabatic ionisation energy, in eV", "methods_and_checks": ["Single points in PySCF, in a triple-zeta basis with diffuse functions (quadruple zeta for CCSD(T)), on ωB97X-D3(BJ) structures, with a shared spin–orbit shift and, unless the value is vertical, zero-point energy. A member may never have been made. Each ion has the lowest form that any start reached. Other isomers weren't searched for, and may lie lower. The check that follows covers only the members that are marked as within it. On 23 measured adiabatic ionisation energies of transition metals' compounds (small oxides, carbonyls, Cp compounds and three monofluorides), ωB97M-V is off by a mean of 0.22 eV (2.9%), which passes the limit of 5% that was set beforehand, as do its trends."], "members": [{"member": "RuO", "note": "The methods disagree on the spin of RuO⁺: the quartet is lower in PBE0-D3(BJ) and r²SCAN-D4, by up to 0.39 eV. The relaxed RuO⁺ is taken as the doublet in every method. In PBE0-D3(BJ) and r²SCAN-D4 the adiabatic ionisation energy is above the vertical one, by up to 0.38 eV in electronic energy, which a method's own lowest structures and states couldn't give. These are single points on ωB97X-D3(BJ)'s, so at least one of the two values is poor there. Its own record has more doubts.", "ωB97M-V": 8.33, "PBE0-D3(BJ)": 8.81, "r²SCAN-D4": 9.14, "B2GP-PLYP-D3(BJ)": 8.44, "CCSD(T)": 8.53}, {"member": "Ru(O)H", "note": "The singlet of Ru(O)H⁺ lies too close to its triplet to be sure of its spin.", "ωB97M-V": 9.02, "PBE0-D3(BJ)": 9.17, "r²SCAN-D4": 9.26, "B2GP-PLYP-D3(BJ)": 9.01, "CCSD(T)": 9.02}, {"member": "Ru(O)H2", "note": "Ru(O)H2⁺ has 1 stretched or broken Ru–H bond (2.52 Å) and 1 new O–H contact at a bonding distance (0.97 Å). So this value isn't comparable with an intact ion's.", "ωB97M-V": 7.85, "PBE0-D3(BJ)": 7.94, "r²SCAN-D4": 8.3, "B2GP-PLYP-D3(BJ)": 8.29, "CCSD(T)": 8.12}], "agreement": {"margin": 0.05, "all methods": {"on_each_member's_sign": {"agree": 3, "disagree": 0}, "on_each_pair's_order": {"agree": 3, "disagree": 0}}, "PBE0-D3(BJ) against ωB97M-V": {"on_each_member's_sign": {"agree": 3, "disagree": 0}, "on_each_pair's_order": {"agree": 3, "disagree": 0}, "mean_difference": 0.24, "mean_absolute_difference_as_percent_of_the_mean_size": 2.9, "mean_absolute_difference_in_changes_between_members_as_percent_of_their_mean_size": 33.3}, "r²SCAN-D4 against ωB97M-V": {"on_each_member's_sign": {"agree": 3, "disagree": 0}, "on_each_pair's_order": {"agree": 3, "disagree": 0}, "mean_difference": 0.5, "mean_absolute_difference_as_percent_of_the_mean_size": 6.0, "mean_absolute_difference_in_changes_between_members_as_percent_of_their_mean_size": 48.7}, "B2GP-PLYP-D3(BJ) against ωB97M-V": {"on_each_member's_sign": {"agree": 3, "disagree": 0}, "on_each_pair's_order": {"agree": 3, "disagree": 0}, "mean_difference": 0.18, "mean_absolute_difference_as_percent_of_the_mean_size": 2.2, "mean_absolute_difference_in_changes_between_members_as_percent_of_their_mean_size": 38.5}, "CCSD(T) against ωB97M-V": {"on_each_member's_sign": {"agree": 3, "disagree": 0}, "on_each_pair's_order": {"agree": 3, "disagree": 0}, "mean_difference": 0.157, "mean_absolute_difference_as_percent_of_the_mean_size": 1.9, "mean_absolute_difference_in_changes_between_members_as_percent_of_their_mean_size": 23.1}}}, {"quantity": "the adiabatic electron affinity, in eV", "methods_and_checks": ["Single points in PySCF, in a triple-zeta basis with diffuse functions (quadruple zeta for CCSD(T)), on ωB97X-D3(BJ) structures, with a shared spin–orbit shift and, unless the value is vertical, zero-point energy. A member may never have been made. Each ion has the lowest form that any start reached. Other isomers weren't searched for, and may lie lower. The check that follows covers only the members that are marked as within it. On 36 measured adiabatic electron affinities of transition metals' compounds (mostly oxides and carbonyls, with only two halides), ωB97M-V is off by a mean of 0.20 eV (9.8%), which passes the limit of 12% that was set beforehand, as do its trends."], "members": [{"member": "RuO", "note": "In the reference determinant of B2GP-PLYP-D3(BJ), RuO⁻ is a mixture of spins (⟨S²⟩ is 4.10, against 3.75 for a pure quartet), which makes B2GP-PLYP-D3(BJ) less sure.", "ωB97M-V": 1.32, "PBE0-D3(BJ)": 1.18, "r²SCAN-D4": 1.26, "B2GP-PLYP-D3(BJ)": 1.18, "CCSD(T)": 1.45}, {"member": "Ru(O)H", "note": "The quintet of Ru(O)H⁻ lies too close to its triplet to be sure of its spin. In the reference determinant of B2GP-PLYP-D3(BJ), Ru(O)H⁻ is a mixture of spins (⟨S²⟩ is 2.27, against 2.00 for a pure triplet), which makes B2GP-PLYP-D3(BJ) less sure.", "ωB97M-V": 1.38, "PBE0-D3(BJ)": 1.27, "r²SCAN-D4": 1.32, "B2GP-PLYP-D3(BJ)": 1.17, "CCSD(T)": 1.45}, {"member": "Ru(O)H2", "ωB97M-V": 1.76, "PBE0-D3(BJ)": 1.57, "r²SCAN-D4": 1.51, "B2GP-PLYP-D3(BJ)": 1.58, "CCSD(T)": 1.72}], "agreement": {"margin": 0.05, "all methods": {"on_each_member's_sign": {"agree": 3, "disagree": 0}, "on_each_pair's_order": {"agree": 2, "disagree": 0, "too_close_to_tell": 1}}, "PBE0-D3(BJ) against ωB97M-V": {"on_each_member's_sign": {"agree": 3, "disagree": 0}, "on_each_pair's_order": {"agree": 3, "disagree": 0}, "mean_difference": -0.147, "mean_absolute_difference_as_percent_of_the_mean_size": 9.9, "mean_absolute_difference_in_changes_between_members_as_percent_of_their_mean_size": 18.2}, "r²SCAN-D4 against ωB97M-V": {"on_each_member's_sign": {"agree": 3, "disagree": 0}, "on_each_pair's_order": {"agree": 3, "disagree": 0}, "mean_difference": -0.123, "mean_absolute_difference_as_percent_of_the_mean_size": 8.3, "mean_absolute_difference_in_changes_between_members_as_percent_of_their_mean_size": 43.2}, "B2GP-PLYP-D3(BJ) against ωB97M-V": {"on_each_member's_sign": {"agree": 3, "disagree": 0}, "on_each_pair's_order": {"agree": 2, "disagree": 0, "too_close_to_tell": 1}, "mean_difference": -0.177, "mean_absolute_difference_as_percent_of_the_mean_size": 11.9, "mean_absolute_difference_in_changes_between_members_as_percent_of_their_mean_size": 15.9}, "CCSD(T) against ωB97M-V": {"on_each_member's_sign": {"agree": 3, "disagree": 0}, "on_each_pair's_order": {"agree": 2, "disagree": 0, "too_close_to_tell": 1}, "mean_difference": 0.0533, "mean_absolute_difference_as_percent_of_the_mean_size": 5.4, "mean_absolute_difference_in_changes_between_members_as_percent_of_their_mean_size": 38.6}}}, {"quantity": "the peak of the total cross section for ionisation by electrons, in Å²", "methods_and_checks": ["The binary-encounter-Bethe (BEB) model, on PySCF's Hartree–Fock orbitals with its threshold moved to DFT's ionisation energy, or on G₀W₀'s levels from ωB97X-D3(BJ). Both have core potentials beyond Ne. On 1 measured peak cross section of a transition metal's compound, BEB on Hartree–Fock's levels is off by 0.30 Å² (2.0%), but that is too few to judge."], "members": [{"member": "RuO", "BEB on Hartree–Fock's levels": 6.89, "BEB on G₀W₀'s levels": 8.33}, {"member": "Ru(O)H", "BEB on Hartree–Fock's levels": 7.05, "BEB on G₀W₀'s levels": 8.24}, {"member": "Ru(O)H2", "BEB on Hartree–Fock's levels": 7.09, "BEB on G₀W₀'s levels": 8.38}], "agreement": {"BEB on G₀W₀'s levels against BEB on Hartree–Fock's levels": {"on_each_member's_sign": {"agree": 3, "disagree": 0}, "on_each_pair's_order": {"agree": 2, "disagree": 1}, "mean_difference": 1.31, "mean_absolute_difference_as_percent_of_the_mean_size": 18.6, "mean_absolute_difference_in_changes_between_members_as_percent_of_their_mean_size": 125.0}}}, {"quantity": "the mean static electronic polarisability, in Å³", "methods_and_checks": ["ωB97M-V without its VV10 term, in PySCF, with all electrons in x2c-TZVPPall and diffuse functions. The polarisability is the electronic part alone, from the dipole in small static fields. The check that follows covers only the members that are marked as within it. On 16 measured polarisabilities (of hydrides, halides, three metallocenes and OsO4), ωB97M-V is off by a mean of 0.31 Å³ (3.6%), which passes the limit of 6% that was set beforehand, as do its trends."], "members": [{"member": "RuO", "ωB97M-V": 7.04}, {"member": "Ru(O)H", "ωB97M-V": 6.47}, {"member": "Ru(O)H2", "ωB97M-V": 6.44}]}]}